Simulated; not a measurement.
{"what": "The passage of one Cs atom through graphene with a six-atom hole (one ring) whose 6 rim atoms each carry one F.", "series": ["Metals through graphene with a six-atom hole (one ring) whose 6 rim atoms each carry one F (the metal changes)", "Cs through openings in graphene (the opening changes)"], "method": "Plane-wave PAW DFT in our DFT code, with a smooth cutoff about 570 eV, Gaussian smearing of 0.05 eV, a dipole correction and a search for lower electronic states at each minimum and top. Structures, and every value that names no other method, are from r²SCAN+rVV10 on a shifted 2×2 k-mesh, at its own lattice constant. The values of HSE06+rVV10, rev-vdW-DF2, RPBE are single points at those structures, and not their own minima or saddles. HSE06's rVV10 has our DFT code's own fitted damping. RPBE has no dispersion. Each value under energies includes the change that r²SCAN+rVV10 gave on a shifted 4×4 k-mesh. The periodic cell is neutral, with one guest, and the sheet free-standing, with no substrate, metal film or field. Energies are static, with no zero-point or thermal terms, and with collinear spin and no spin–orbit coupling.", "search": "The learned potential PET-MAD-S 1.6 proposed the structures: it dropped the atom on up to ten spots of each face (or of one, where they're alike) and put it at 16 random places in the sheet, all within 2.3 Å of the defect's middle, and relaxed 13 ways through, of which 2 had their minima relaxed in DFT. The minima and tops given here were then relaxed in r²SCAN+rVV10, with every atom free and the cell fixed, the tops by a climbing elastic band. The atom was also dropped into the widest channel in r²SCAN+rVV10 itself. The path is the lowest over all those hops, which may be joined through copies by symmetry. Hops that looked far lower than the highest weren't climbed. No path was tried on which the atom stays behind in place of one of the sheet's, so a lower route may exist. The landings and the path were chosen on the coarser k-mesh. In choosing the deepest minimum, two more within 0.15 eV of the lowest were also compared on the finer one.", "lab_check": "The barriers are unchecked, as we found no measured one for a metal's passage through a known opening. Against related measurements, mostly on supported sheets or bulk crystals, r²SCAN+rVV10 missed two of our marks. Taking a top under the free atom's energy plus 0.3 eV as passable, it gave 4 of 5 reported outcomes (3 of them inferred with DFT's help), but not the only one that was blocked, Au at bilayer silica. For K on graphene it gave a binding 46% (0.46 eV) stronger, and a height just over 7% lower, than those on graphite, against marks of 25% and 7%. It met our marks on 6 bond lengths in graphene's holes (1.2% off on average; 4 are EXAFS fits of N-doped carbon powders) and on adatoms' sites and magnetism (5 of 6 right, but not Co's site).", "known_errors": "The search can miss a lower path or minimum. A second one, with other random starts and twice the effort, moved 5 of 58 random cases' barriers by over 0.1 eV: one down by 0.4 eV (53%), and four up by 8 to 14%. Another learned potential led DFT to a barrier over 0.1 eV lower in 2 of 27 (by 4 to 5%), and to such a deeper minimum in 1 of 28 (by 7% of its binding). Cells about twice as large moved 10 barriers by 0.05 eV on average (1.5% of their mean, but 45% of the smallest), and their binding energies by up to 7%, though the cases that depend most on the k-mesh weren't among them. In 4 cases VASP, on the same structures, differed by up to 0.02 eV in the barrier (at most 8%) and up to 0.13 eV in the binding energy (29% of that one).", "definitions": "A minimum counts if the guest has pulled none of the sheet's atoms from its place and lies within 3.1 Å of the defect's axis, or else only where no other was found. A landing is the lowest such one that an atom dropped from that side relaxed into, which can lie within the sheet, or at which the proposed paths stopped at over 0.5 Å from the middle on that side, if the way from there has the same top. A barrier is the path's top over that landing, so it leaves out the energy to get away again afterwards. The binding energy is the free atom's and the empty sheet's, less that of the deepest minimum that counts, which needn't lie on the path. A height is over the sheet's middle plane, as that lies about the atom. The solid metal is bcc Cs.", "empty_sheet": {"cell": "C66F6", "unstrained_lattice_constant_A": 2.455, "faces_are_alike": true, "widest_straight_channel_radius_to_the_nuclei_A": 1.74, "buckling_A": 0.48, "cell_moment_muB": {"r²SCAN+rVV10": 0.0, "HSE06+rVV10": 0.0, "rev-vdW-DF2": 0.0, "RPBE": 0.0}, "work_function_of_the_upper_face_eV": 4.32, "about": "This is the lowest form that was found from starts near the plain cut. One whose atoms have hopped to other sites could be lower.", "largest_move_as_the_opening_relaxed_A": 0.26}, "free_atom_moment_muB": {"r²SCAN+rVV10": 1.0, "HSE06+rVV10": 1.0, "rev-vdW-DF2": 1.0, "RPBE": 1.0}, "energies": {"barrier_from_above_eV": {"r²SCAN+rVV10": 3.52, "HSE06+rVV10": 3.54, "rev-vdW-DF2": 3.2, "RPBE": 3.15}, "binding_energy_eV": {"r²SCAN+rVV10": 1.99, "HSE06+rVV10": 1.79, "rev-vdW-DF2": 1.81, "RPBE": 1.32}, "top_over_the_free_atom_eV": {"r²SCAN+rVV10": 1.53, "HSE06+rVV10": 1.75, "rev-vdW-DF2": 1.39, "RPBE": 1.83}, "deepest_minimum_over_the_solid_metal_eV": {"r²SCAN+rVV10": -1.21}, "top_over_the_solid_metal_eV": {"r²SCAN+rVV10": 2.31}, "deepest_minimum_over_an_adatom_on_the_perfect_sheet_eV": {"r²SCAN+rVV10": -0.25, "HSE06+rVV10": -0.14, "rev-vdW-DF2": -0.28, "RPBE": -0.22}, "top_over_an_adatom_on_the_perfect_sheet_eV": {"r²SCAN+rVV10": 3.28, "HSE06+rVV10": 3.4, "rev-vdW-DF2": 2.92, "RPBE": 2.92}}, "agreement": {"barrier_from_above": "The 4 functionals span 0.39 eV (11% of r²SCAN+rVV10's value), and agree on the sign.", "binding_energy": "The 4 functionals span 0.67 eV (34% of r²SCAN+rVV10's value), and agree on the sign.", "top_over_the_free_atom": "The 4 functionals span 0.44 eV (29% of r²SCAN+rVV10's value), and agree on the sign."}, "rates": {"about": "log₁₀ of the passages a second of an atom at the upper landing, by Arrhenius's law with an assumed, and not calculated, attempt frequency of 10¹³ per second. It leaves out getting away on the far side, and the atom's leaving by easier ways.", "at_100_C": {"r²SCAN+rVV10": -34.5, "HSE06+rVV10": -34.8, "rev-vdW-DF2": -30.2, "RPBE": -29.5, "spread_in_decades": 5.3}, "at_400_C": {"r²SCAN+rVV10": -13.4, "HSE06+rVV10": -13.5, "rev-vdW-DF2": -11.0, "RPBE": -10.6, "spread_in_decades": 2.9}}, "landing_from_above": {"height_A": 2.77, "nearest_neighbours_A": {"F": [2.95, 2.95, 2.98, 2.98], "C": [3.37]}, "guest_hirshfeld_moment_muB": 0.0, "guest_bader_charge_e": 0.94, "largest_move_of_a_sheet_atom_A": 2.69, "cell_moment_muB": {"r²SCAN+rVV10": 0.63, "HSE06+rVV10": 0.97, "rev-vdW-DF2": 0.0, "RPBE": 0.0}, "about_the_moments": "On the finer k-mesh r²SCAN+rVV10 gives the cell 0.0 μB, so these moments, and the splitting of any levels, come partly from the coarser one.", "work_function_of_the_upper_face_eV": 2.71}, "top_of_the_path": {"height_A": 0.0, "nearest_neighbours_A": {"F": [2.63, 2.63, 2.63, 2.63, 2.84, 2.84], "C": [3.15, 3.15, 3.15, 3.15, 3.3, 3.31]}, "guest_hirshfeld_moment_muB": 0.01, "guest_bader_charge_e": 0.92, "largest_move_of_a_sheet_atom_A": 2.85, "cell_moment_muB": {"r²SCAN+rVV10": 0.75, "HSE06+rVV10": 0.99, "rev-vdW-DF2": 0.0, "RPBE": 0.0}, "about_the_moments": "On the finer k-mesh r²SCAN+rVV10 gives the cell 0.0 μB, so these moments, and the splitting of any levels, come partly from the coarser one.", "work_function_of_the_upper_face_eV": 3.73, "energy_of_bending_the_sheet_alone_eV": 3.34}, "path": {"about": "From above to below, in r²SCAN+rVV10, without the finer mesh. Energies count from the landing from above, and the images' include the smearing's entropy.", "steps": [{"minimum_eV": 0.0, "height_A": 2.77, "nearest_neighbours_A": {"F": [2.95, 2.95, 2.98, 2.98], "C": [3.37]}}, {"hop": "climbed", "top_eV": 3.5, "images_height_A": [2.77, 2.82, 2.84, 1.68, 0.0, -1.65, -2.79, -2.81, -2.77], "images_eV": [0.0, 0.25, 0.57, 2.2, 3.51, 2.24, 0.37, 0.25, 0.0], "images_cell_moment_muB": [0.6, 0.6, 0.6, 0.6, 0.8, 0.6, 0.2, 0.6, 0.6]}, {"minimum_eV": 0.0, "height_A": -2.77, "nearest_neighbours_A": {"F": [2.95, 2.95, 2.98, 2.98], "C": [3.37]}}], "crosses_this_far_from_the_axis_A": 0.0, "higher_paths_tops_eV": [4.3]}, "structures": {"about": "Cartesian positions in Å, from r²SCAN+rVV10, of the guest and of 24 of the sheet's atoms about its way.", "cell": [[14.728, 0.0, 0.0], [-7.364, 12.755, 0.0], [0.0, 0.0, 14.0]], "empty": ["C -1.23 3.56 0.01", "C 0.00 2.94 0.24", "C 2.47 -2.84 0.01", "C 2.54 -1.47 0.24", "C 2.54 1.47 -0.24", "C 3.69 0.72 -0.01", "C 1.23 3.56 0.01", "C 2.47 2.84 -0.01", "C 3.69 -0.72 0.01", "C -3.69 0.72 -0.01", "C -2.47 -2.84 0.01", "C -1.23 -3.56 -0.01", "C -3.69 -0.72 0.01", "C -2.54 -1.47 0.24", "C -2.54 1.47 -0.24", "C -2.47 2.84 -0.01", "C 0.00 -2.94 -0.24", "C 1.23 -3.56 -0.01", "F -1.50 -0.87 0.82", "F -1.50 0.87 -0.82", "F 0.00 1.74 0.82", "F 1.50 0.87 -0.82", "F 1.50 -0.87 0.82", "F 0.00 -1.74 -0.82"], "landing_from_above": ["Cs 1.32 -0.76 2.04", "C -1.23 3.57 0.33", "C 0.02 2.98 0.57", "C 2.48 -2.86 -0.57", "C 2.63 -1.52 -0.98", "C 2.52 1.48 -0.28", "C 3.69 0.72 -0.40", "C 1.23 3.56 0.21", "C 2.46 2.83 0.02", "C 3.72 -0.72 -0.57", "C -3.70 0.71 0.33", "C -2.47 -2.84 0.21", "C -1.22 -3.55 0.03", "C -3.70 -0.72 0.34", "C -2.57 -1.50 0.57", "C -2.53 1.46 0.18", "C -2.47 2.85 0.33", "C -0.02 -2.92 -0.28", "C 1.22 -3.56 -0.40", "F -1.56 -0.96 1.30", "F -1.44 0.83 -0.27", "F 0.05 1.83 1.30", "F 1.35 0.83 -0.44", "F 1.76 -1.02 -1.86", "F -0.05 -1.58 -0.44"], "top_of_the_path": ["Cs 0.00 0.00 0.00", "C -1.20 3.60 0.68", "C 0.11 3.06 0.75", "C 2.48 -2.89 -0.83", "C 2.66 -1.54 -1.21", "C 2.60 1.62 -0.75", "C 3.71 0.76 -0.68", "C 1.25 3.59 0.14", "C 2.49 2.87 -0.13", "C 3.74 -0.71 -0.83", "C -3.74 0.71 0.83", "C -2.49 -2.87 0.14", "C -1.25 -3.59 -0.14", "C -3.71 -0.76 0.68", "C -2.60 -1.62 0.75", "C -2.66 1.54 1.21", "C -2.48 2.89 0.83", "C -0.11 -3.06 -0.75", "C 1.20 -3.60 -0.68", "F -1.58 -1.36 1.62", "F -1.73 1.00 2.02", "F 0.39 2.04 1.62", "F 1.58 1.36 -1.62", "F 1.73 -1.00 -2.02", "F -0.39 -2.04 -1.62"]}, "run_times": ["relaxation with r²SCAN+rVV10 in our DFT code (2 atoms): 4 s on 8 vCPUs (AMD EPYC).", "starting structures, relaxed by the learned potential PET-MAD-S 1.6 (72 atoms): 56 s on 4 vCPUs (AMD EPYC).", "r²SCAN+rVV10 relaxations in our DFT code, with searches for lower electronic states, 17 runs (72 to 73 atoms): 150 to 507 s each on 16 vCPUs (AMD EPYC, AMD EPYC 9755, Intel Xeon).", "a search for resting places and paths, by the learned potential PET-MAD-S 1.6 (73 atoms): 1,448 s on 8 vCPUs (AMD EPYC).", "r²SCAN+rVV10 climbing elastic band in our DFT code, with a search for lower electronic states at its top, 2 runs (73 atoms): 840 to 1,515 s each on 16 vCPUs (AMD EPYC).", "single points in our DFT code, with searches for lower electronic states, by r²SCAN+rVV10, rev-vdW-DF2, RPBE, 6 runs (1 to 73 atoms): 45 to 724 s each on 16 vCPUs (AMD EPYC, AMD EPYC 9755, Intel Xeon).", "HSE06+rVV10 single point in our DFT code, started from r²SCAN+rVV10's, with searches for lower electronic states, 4 runs (1 to 73 atoms): 14 to 44 s each on one H100.", "single points in our DFT code, with searches for lower electronic states, by r²SCAN+rVV10 (72 atoms): 174 s on 16 vCPUs (AMD EPYC).", "r²SCAN+rVV10 relaxation of the solid metal in our DFT code (1 atoms): 14 s on 8 vCPUs (AMD EPYC)."]}